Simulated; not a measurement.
{"kind": "the pinning of a ferroelectric domain wall by a point defect", "material": "Hf₀.₅Zr₀.₅O₂ (ordered, in planes that alternate along c)", "phase": "the polar orthorhombic phase (Pca2₁), with its long axis a, its polar and spacer layers of oxygen stacked along b, and its polar axis c. Its non-polar parent is taken as the cubic fluorite", "condition": "on its own relaxed lattice", "wall": "180° wall on (010), with the tetragonal pattern reversed and the polar layers in register, which is locally Pbca", "domains": "B is A under the operation (a,b,−c) about a cation's site of the cubic fluorite. The tetragonal pattern is the oxygen columns' alternating shift along a.", "route": "As the wall moves, the threefold oxygens pass through the cations' plane, into the next tetrahedron along c. A layer that is half switched shears towards the monoclinic phase, and isn't counted as a form of this wall.", "defect": "H in place of O, with a charge of +1", "site": "at (0.25, 0.75, 0.25) of the non-polar parent's cell. The oxygen's site has 3 cation neighbours in A and 3 in B", "method": "Plane-wave PAW DFT at 0 K, with no applied field and no zero-point energy, in our DFT code, whose builds are named with the runs below. The main method is r²SCAN+rVV10, on whose forces the structures were relaxed. The periodic cell has 168 sites and two walls, and is 35 Å long. Its vectors are held at the clean cell's, midway through a step. The defect repeats every 7.3 Å along the wall, one to 53 Å², and every energy is for that area. A uniform background balances its charge, with no correction. Its images make a charged sheet, whose field can attract a wall that is more polarisable than a domain. One wall was put at 4 places, 5.0 Å apart. At each, the defect began on its own site, wherever the switching had carried that, and its diffusion wasn't searched. Deep in a domain the defect lies 12.6 Å or more from either wall. Each time DFT relaxed it, the learned potential PET-MAD then relaxed 11 shaken copies, and DFT tried the lowest other forms that it found, and those from the wall's other places, if any. PET-MAD also relaxed up to 12 starts each time with one nearby oxygen moved by about 1 Å. DFT tried up to three low forms from those, and any like forms from the other places, short of a hop, which lowered none of the structures. Switching carries the defect along, and a wall that leaves it behind wasn't calculated. A wall's stated distance leaves out any slide or lean of under a fifth of a step. At its lowest place, the host's moves and any empty site count from a clean cell whose wall lies only about there, which can shift them by 0.1 Å or more. A climbing elastic band joins each place to the next. It began on the clean wall's path, and on another too where PET-MAD found a lower one from other orders of the moving rows. The values in r²SCAN, PBEsol, LDA and HSE06 are single points on the main method's structures, stretched to each one's own lattice, which tend to agree better than separate relaxations would. Our DFT code's energies are on a shifted 2×2×1 k-mesh, at a cutoff of 540 eV (510 in HSE06). Its search for lower electronic states was on for each of those points, which were closed shells, without spin.", "numerical_checks": "For 55 cases in AlN, GaN and ZnO, a cell of 1.5 or 2 times the area, with longer columns, changed 54 bindings by 0.012 eV on average (7% of their mean size, and 0.15 eV at most, though some under 0.04 eV rose by half or more), and one by 0.22 eV, or 46% (GaN's N vacancy with a charge of +3, which took another form in the wider cell). But the barrier through the defect, less the clean wall's, fell in 46 of the 47 that have one, on average by about 100% of its mean size, and in nine enough to change its sign. For three defects in PbTiO₃, at 2.25 times the area, those two changes were 27% and 87%. For six at HfO₂'s Pbca wall, at twice the area, they were 7% and 104%, and for a charged vacancy the second changed sign. At another of HfO₂'s (010) walls three bindings fell by 8 to 38%, most for a charged vacancy that had held the wall partway through a step. So barriers, and such bindings, hold only for the cell that is named. Other walls of fluorites, and the niobates, hadn't been compared so. In 16 cases VASP's bindings on the same structures differed by 4% on average. Three times as many shaken copies changed none of 15 defects in AlN, HfO₂ and PbTiO₃ by over 1 meV, but shakes can miss a lower form altogether. Only fluorites can have had such starts, and the method says if they did. ", "series": ["The 180° wall on (010), with the tetragonal pattern reversed and the polar layers in register, which is locally Pbca, moving so that the threefold oxygens pass through the cations' plane, into the next tetrahedron along c, in Hf₀.₅Zr₀.₅O₂ (ordered, in planes that alternate along c), on its own relaxed lattice, with a defect at (0.25, 0.75, 0.25) of the non-polar parent's cell, in a supercell of 168 sites, changing the defect", "The 180° wall on (010), with the tetragonal pattern reversed and the polar layers in register, which is locally Pbca, moving so that the threefold oxygens pass through the cations' plane, into the next tetrahedron along c, with H in place of O, with a charge of +1, at (0.25, 0.75, 0.25) of the non-polar parent's cell, in a supercell of 168 sites, changing the crystal"], "lab_check": "No measured wall energy, barrier or binding energy was found for HfO₂ or ZrO₂, so these values are unchecked. Of the first twelve 180° walls calculated in Hf₀.₅Zr₀.₅O₂, the main method's lowest is the one that is locally Pbca, which is the one that has been imaged (PMC8814215). That is a weak test, since earlier calculations agree. A preprint's line scans find more La at two of HfO₂'s walls than in the domains (arXiv:2603.15041), and our mark, set beforehand, was that La paired with a vacancy binds by over 0.05 eV at more than half of the walls. It does so at four of the six that were calculated, one of them by only 0.07 eV, and the other two give no binding, since the vacancy hops. That too is weak, as it tests only a sign, and our rule for telling a hop was settled after those runs.", "frame": "The wall lies in the xy plane, with the domain A above it and B below, and a step moves it upwards, so that B grows. From the non-polar parent, A's cations are shifted against its anions towards +x, and B's towards −x, and at a 90° wall both towards +z as well. A row is a line of atoms along x.", "meanings": "The binding energy is how far the lowest of the wall's places lies below the defect deep in the domain that it prefers. It's about zero or negative for a defect that repels the wall. It's counted from the named site, and another may be far lower even in a domain. The highest climb is the largest rise from any place to a later one as the wall passes, where steps beyond those calculated are taken to have the clean barrier.", "binding_energy_eV": {"r²SCAN+rVV10": 0.003, "r²SCAN": 0.004, "PBEsol": 0.004, "LDA": 0.004, "HSE06": 0.001}, "energy_deep_in_B_less_that_deep_in_A_eV": {"r²SCAN+rVV10": 0.0, "r²SCAN": 0.0, "PBEsol": 0.0, "LDA": 0.001, "HSE06": 0.0}, "clean_wall's_barrier_eV": {"r²SCAN+rVV10": 0.743, "r²SCAN": 0.774, "PBEsol": 0.729, "LDA": 0.766, "HSE06": 0.849}, "barrier_of_the_step_through_the_defect_upwards_and_downwards_eV": {"r²SCAN+rVV10": [0.803, 0.71], "r²SCAN": [0.838, 0.74], "PBEsol": [0.784, 0.695], "LDA": [0.816, 0.729], "HSE06": [0.914, 0.816]}, "highest_climb_to_pass_the_defect_upwards_and_downwards_eV": {"r²SCAN+rVV10": [0.882, 0.879], "r²SCAN": [0.923, 0.919], "PBEsol": [0.866, 0.862], "LDA": [0.897, 0.892], "HSE06": [1.001, 0.999]}, "agreement": "Every method puts the defect's binding energy to the wall within 0.02 of zero. Every method puts the barrier of the step through the defect, as the mean of its two directions, less the clean wall's within 0.02 of zero. The methods agree on the sign of the highest climb to pass the defect, in the harder direction, less the clean wall's barrier, and span 13% of the largest value.", "as_the_wall_passes": {"states": ["defect deep in A", "wall 7.5 Å below the defect", "top of band 1", "wall 2.5 Å below the defect", "top of band 2", "wall 2.5 Å above the defect", "top of band 3", "wall 7.5 Å above the defect", "defect deep in B"], "energies_eV": {"r²SCAN+rVV10": [0.0, -0.001, 0.811, -0.003, 0.8, 0.09, 0.879, 0.012, 0.0], "r²SCAN": [0.0, 0.0, 0.845, -0.004, 0.834, 0.094, 0.919, 0.013, 0.0], "PBEsol": [0.0, 0.0, 0.799, -0.004, 0.781, 0.086, 0.862, 0.012, 0.0], "LDA": [0.0, -0.001, 0.833, -0.004, 0.812, 0.083, 0.893, 0.011, 0.001], "HSE06": [0.0, 0.001, 0.925, -0.001, 0.913, 0.097, 0.999, 0.014, 0.0]}}, "in_r²SCAN+rVV10": {"clean_wall_energy_mJ_per_m2": -31, "single_domain": {"lattice_Å": {"a": 5.251, "b": 5.039, "c": 5.063}, "change_of_polarisation_as_the_wall_passes_by_Berry_phases_µC_per_cm2": 134.4}, "deep_in_A": {"H in place of O": {"distances_to_the_nearest_counter_ions_Å": [2.1, 2.23, 2.25, 3.22], "Bader_charge": -0.65}, "furthest_move_of_a_host_atom": "O, by 0.13 Å"}, "deep_in_B": {"H in place of O": {"distances_to_the_nearest_counter_ions_Å": [2.1, 2.24, 2.25, 3.22], "Bader_charge": -0.65}, "furthest_move_of_a_host_atom": "O, by 0.13 Å"}, "at_the_lowest_of_the_wall's_places": {"H in place of O": {"distances_to_the_nearest_counter_ions_Å": [2.1, 2.22, 2.27, 3.28], "Bader_charge": -0.65}, "furthest_move_of_a_host_atom": "O, by 0.13 Å"}}, "from_the_last_filled_level_to_the_first_empty_one_on_the_k-mesh_deep_in_A_deep_in_B_and_at_the_lowest_place_eV": {"about": "The charged sheet bends the bands across this cell, which can narrow these by 1 eV or more, and in a squat cell its images can widen them. So they're neither the crystal's gap nor a lone defect's level.", "r²SCAN+rVV10": [4.32, 4.33, 4.27], "HSE06": [5.38, 5.39, 5.32], "with_the_walls_and_no_defect": {"r²SCAN+rVV10": 4.6, "HSE06": 5.72}}, "structure_in_r²SCAN+rVV10": {"about": "The atoms within 3.9 Å of the defect at the lowest of the wall's places, in Å from it.", "atoms": ["H 0.000 0.000 0.000", "Hf -0.658 0.927 -1.769", "Hf -0.693 -1.827 1.051", "Zr 1.936 0.550 1.053", "O 0.599 -0.711 2.261", "O 0.041 2.553 -0.663", "O 0.026 -2.580 -0.679", "O 0.663 -0.514 -2.563", "O -2.467 -1.251 0.042", "O 0.585 1.888 1.963", "O 2.530 -1.245 0.063", "O -2.471 1.365 -0.706", "O 2.568 1.361 -0.703", "O -1.910 -0.533 2.375", "O -1.855 -0.663 -2.620", "Zr 1.902 -2.083 -1.679", "Zr -3.196 0.527 1.015", "O -1.935 2.104 1.982", "Hf -0.668 0.864 3.365", "Hf -0.665 3.483 1.023", "O 0.631 1.984 -3.074"]}, "run_times": ["r²SCAN+rVV10 relaxation of the unit cell in our DFT code, with starts or steps proposed by the learned potential PET-MAD, and its Berry phases (12 atoms): 55 s on 8 vCPUs (AMD EPYC).", "r²SCAN+rVV10 relaxations and elastic bands of a clean wall in our DFT code, with starts or steps proposed by the learned potential PET-MAD (84 atoms): 2,424 s on 8 vCPUs (AMD EPYC).", "r²SCAN+rVV10 single points in our DFT code, with a search for lower electronic states (84 atoms): 437 s on 8 vCPUs (AMD EPYC).", "r²SCAN+rVV10 relaxations and elastic bands of the clean wall in the defect's cell, in our DFT code, with starts or steps proposed by the learned potential PET-MAD (168 atoms): 2,375 s on 16 vCPUs (AMD EPYC).", "r²SCAN+rVV10 relaxations of the defect with the wall at one place, in our DFT code, with starts or steps proposed by the learned potential PET-MAD, 6 runs (168 atoms): 217 to 384 s each on 16 vCPUs (AMD EPYC, Intel Xeon, Intel Xeon Platinum 8488C).", "r²SCAN+rVV10 relaxations in our DFT code, where the defect's forms at the wall's places differed, from each other's: 7 s on 16 vCPUs (Intel Xeon).", "a search by the learned potential PET-MAD for forms of the defect with one anion moved far, and r²SCAN+rVV10 relaxations in our DFT code of any low ones, 6 runs: 82 to 643 s each on 16 vCPUs (AMD EPYC, AMD EPYC 9R45, Intel Xeon, Intel Xeon 6975P-C).", "r²SCAN+rVV10 elastic bands of one step of the wall, in our DFT code, with starts or steps proposed by the learned potential PET-MAD, 3 runs (168 atoms): 878 to 2,393 s each on 16 vCPUs (AMD EPYC, AMD EPYC 9755, Intel Xeon 6975P-C).", "r²SCAN+rVV10 single points in our DFT code, with a search for lower electronic states, 2 runs (168 atoms): 890 to 1,699 s each on 16 vCPUs (AMD EPYC, Intel Xeon 6975P-C).", "r²SCAN relaxation of the unit cell in our DFT code, with starts or steps proposed by the learned potential PET-MAD, and its Berry phases (12 atoms): 61 s on 8 vCPUs (AMD EPYC).", "r²SCAN single points in our DFT code, with a search for lower electronic states, 2 runs (168 atoms): 510 to 1,749 s each on 16 vCPUs (AMD EPYC, Intel Xeon).", "PBEsol relaxation of the unit cell in our DFT code, with starts or steps proposed by the learned potential PET-MAD, and its Berry phases (12 atoms): 62 s on 8 vCPUs (AMD EPYC).", "PBEsol single points in our DFT code, with a search for lower electronic states, 2 runs (168 atoms): 117 to 371 s each on 16 vCPUs (AMD EPYC).", "LDA relaxation of the unit cell in our DFT code, with starts or steps proposed by the learned potential PET-MAD, and its Berry phases (12 atoms): 55 s on 8 vCPUs (AMD EPYC).", "LDA single points in our DFT code, with a search for lower electronic states, 2 runs (168 atoms): 130 to 234 s each on 16 vCPUs (AMD EPYC).", "HSE06 relaxation of the unit cell in our DFT code, with starts or steps proposed by the learned potential PET-MAD (12 atoms): 60 s on 8 vCPUs (AMD EPYC).", "HSE06 single points in our DFT code, with a search for lower electronic states (168 atoms): 93 s on one H200.", "HSE06 single points in our DFT code, with a search for lower electronic states (168 atoms): 8,893 s on 16 vCPUs (AMD EPYC)."]}